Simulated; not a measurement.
{"formula": "BaAl4Se7", "space_group": "Pc", "property": "relaxed structure and ground state", "method": {"name": "vdW-DF2", "program": "VASP 6.6.1", "in_general": "The crystal is relaxed with density functional theory in VASP, a plane-wave PAW code, using vdW-DF2, a nonlocal van der Waals functional, with spin. DFT starts from a learned potential's guess (PET-MAD or PET-OMat) where that lies near the starting structure, and from the starting structure too where the guess goes far. A few collinear magnetic orders are tried wherever a moment survives, and the relaxation keeps the starting symmetry unless such an order lowers it. All this is at 0 K, for perfectly ordered crystals, without zero-point energy, spin–orbit coupling or a Hubbard U. VASP gives the energies, forces and stresses, and our own optimiser moves the atoms and the cell, with the stress corrected for the finite cutoff."}, "values": {"volume_Å3_per_atom": 28.93, "density_g_per_cm3": 3.82, "formation_energy_eV_per_atom": -1.238, "band_gap_eV": 2.05, "least_direct_gap_eV": 2.08, "magnetic_order": "none"}, "structure": {"cell": {"a": 7.883, "b": 6.753, "c": 15.22, "beta": 121.02}, "sites": [["Ba", "2a", 0, 0.1404, 0], ["Al", "2a", 0.0716, 0.3504, 0.3188], ["Al", "2a", 0.3271, 0.1314, 0.8215], ["Al", "2a", 0.5517, 0.3417, 0.3028], ["Al", "2a", 0.5644, 0.484, 0.0441], ["Se", "2a", 0.0054, 0.0044, 0.2747], ["Se", "2a", 0.2363, 0.4075, 0.5003], ["Se", "2a", 0.2354, 0.474, 0.7388], ["Se", "2a", 0.4578, 0.0195, 0.2232], ["Se", "2a", 0.5634, 0.1365, 0.0041], ["Se", "2a", 0.7431, 0.476, 0.738], ["Se", "2a", 0.7697, 0.3543, 0.4868]], "relaxed_in": "vdW-DF2", "starting_structure": "a measured one from the Crystallography Open Database", "before_relaxation": {"space_group": "Pc", "cell": {"a": 7.556, "b": 6.452, "c": 14.574, "beta": 121.23}, "sites": [["Ba", "2a", 0, 0.1407, 0], ["Al", "2a", 0.0733, 0.3463, 0.3164], ["Al", "2a", 0.3305, 0.1349, 0.8208], ["Al", "2a", 0.5577, 0.3379, 0.304], ["Al", "2a", 0.5623, 0.4901, 0.0431], ["Se", "2a", 0.0007, 0.0005, 0.2641], ["Se", "2a", 0.236, 0.3924, 0.5004], ["Se", "2a", 0.2373, 0.4784, 0.7371], ["Se", "2a", 0.472, 0.0114, 0.2268], ["Se", "2a", 0.5533, 0.1367, 0.0043], ["Se", "2a", 0.7458, 0.474, 0.7389], ["Se", "2a", 0.775, 0.353, 0.4914]]}}, "measured": ["Measured at 93 K: a = 7.556 Å, b = 6.452 Å, c = 14.574 Å and β = 121.23° (Mei et al., Dalton Transactions, 2011; COD 7015593). The relaxed volume is 14.3% larger. In the measured cell, the relaxed fractional coordinates put every atom within 0.14 Å of its measured place."], "notes_on_the_results": {"notes": ["Relaxed BaAl₄Se₇: space group Pc, 24 atoms in the primitive cell, 28.93 Å³ per atom, 3.82 g/cm³", "Neighbours: Ba has 12 Se at 3.48 to 4.41 Å [BaSe₁₂ anticuboctahedron; 1 more Se at 5.19 Å]. Al1, Al2, Al3 and Al4 have 4 Se at 2.40 to 2.55 Å [AlSe₄ tetrahedron, angles 99 to 125°]. Se1, Se4 and Se5 have 2 Al at 2.41 to 2.43 Å (101 to 104° apart) and 1 Ba at 3.48 to 3.59 Å. Se2 has 2 Al at 2.40 and 2.43 Å (103° apart) and 2 Ba at 3.57 and 4.14 Å. Se3 and Se6 have 3 Al at 2.49 to 2.55 Å and 1 Ba at 4.06 to 4.10 Å. Se7 has 2 Al at 2.42 and 2.46 Å (103° apart) and 2 Ba at 3.76 and 3.82 Å. The shortest Al–Al distance is 3.73 Å.", "Formation energy: −1.238 eV per atom, from bcc Ba (space group Im-3m), fcc Al (space group Fm-3m) and trigonal Se (space group P3_121).", "Magnetism: no moments survive from a start with parallel spins.", "Band gap (vdW-DF2): 2.05 eV, indirect, from the zone-boundary point k = (0, 0.5, 0) to Γ. The least direct gap is 2.08 eV, at Γ. Here k is in the reciprocal axes of the conventional cell."]}, "run_times": {"this_calculation": ["The learned potential PET-MAD, first guess at the structure, which DFT may not use (24 atoms): 9 s on 4 vCPUs (AMD EPYC).", "VASP, vdW-DF2 single point, 2 runs (24 atoms): 65 s (8 k-points, spin-polarised, light settings) and 81 s (36 k-points) on 32 vCPUs (AMD EPYC).", "The learned potential PET-OMat, finite-difference Hessian to precondition DFT's relaxation (24 atoms): 15 s on 4 vCPUs (AMD EPYC).", "VASP, vdW-DF2 relaxation (24 atoms, 8 k-points, 7 steps): 4.9 min on 32 vCPUs (AMD EPYC).", "VASP, vdW-DF2 single point with band energies (24 atoms, 18 k-points, bands at 80 k-points): 4.1 min on 32 vCPUs (AMD EPYC).", "Together these used 6.1 vCPU-hours."]}}